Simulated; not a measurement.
{"formula": "PdPt4S8", "space_group": "R-3m", "property": "plasma frequency and Fermi velocity", "method": {"name": "r²SCAN", "program": "The DFT code and BoltzTraP2 26.3.1", "known_error": "In our tests on 28 metals, its plasma frequencies missed the measured ones by 13% in the median and were mostly too high, most of all in the magnets Fe and FeSn, at 1.7 and 2.6 times the measured."}, "notes": ["BoltzTraP2 interpolated the bands from 1652 irreducible k-points. The sums over the Fermi surface are at 300 K, without spin–orbit coupling. The plasma frequency is Drude's, unscreened. All electrons are taken to have one mean free path λ, which isn't calculated. Correlations that make electrons heavier are left out."], "structure": {"cell": {"a": 7.091, "c": 17.596}, "sites": [["Pd", "3a", 0, 0, 0], ["Pt", "3b", 0, 0, 0.5], ["Pt", "9d", 0.5, 0, 0.5], ["S", "6c", 0, 0, 0.2375], ["S", "18h", 0.1608, 0.8392, 0.0943]], "relaxed_in": "r²SCAN", "starting_structure": "a calculated one from the Alexandria database"}, "values": {"plasma_frequency_eV": 2.65, "rms_fermi_velocity_1e5_m_per_s": 6.72, "resistivity_times_mean_free_path_1e-16_ohm_m2": 48.9, "lowest_plasma_frequency_eV": 1.89, "highest_plasma_frequency_eV": 2.96, "resistivity_times_mean_free_path_along_best_axis_1e-16_ohm_m2": 40.0, "resistivity_times_mean_free_path_along_worst_axis_1e-16_ohm_m2": 87.8}, "ground_state": {"method": "r²SCAN", "program": "dft", "energy_above_hull_meV_per_atom": 89, "magnetic_order": "none"}, "notes_on_the_results": {"notes": ["The plasma frequency is 2.96 eV in the ab plane and 1.89 along c, with a root mean square of 2.65. On their own k-mesh, these sums have 0.12 states per eV and atom at the Fermi level.", "The resistivity times λ is 40.0 × 10⁻¹⁶ Ω m² in the ab plane and 87.8 along c, with a harmonic mean of 48.9."]}, "run_times": {"this_property": ["r²SCAN single point with band energies, 10 runs (13 atoms, 6×6×6 k-mesh): from 8 s (bands at 111 k-points) to 35 s (bands at 826 k-points) on 16 vCPUs (AMD EPYC), summing to 3.5 min.", "BoltzTraP2, band interpolation and Boltzmann transport, 5 runs (13 atoms, 6 bands): from 3 s (44 irreducible k-points) to 16 s (1,652 irreducible k-points) on 4 vCPUs (Intel Xeon), summing to 30 s.", "Together these used 58 vCPU-minutes."]}}